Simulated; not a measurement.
{"formula": "K2Ce2VS6", "space_group": "C2/m", "property": "band gap", "method": {"name": "HSE06, without phonons or spin–orbit coupling", "program": "dft", "known_error": "In our tests on 44 magnetic insulators of 3d metals, HSE06 missed the measured gap, mostly an edge of absorption, by 0.7 eV on average, and was usually too wide."}, "notes": ["The least direct gap is taken within one spin.", "HSE06's band edges were sought on its k-mesh, at points where the ground state's bands lie at or near their edges, and where its own levels pointed to a narrower gap. So a place that symmetry doesn't fix is usually taken from those bands, and is only rough.", "HSE06 can open a false gap in a magnetic chalcogenide, pnictide or intermetallic compound of V, Cr, Fe, Co or Ni that is really a metal, or make a real gap far too wide: in one of our tests three times the measured one.", "Coordinates of k are in the reciprocal axes of the conventional cell.", "The remaining notes are on the crystal's structure and ground state.", "r²SCAN leaves the 4f electron of trivalent Ce at the Fermi level, which can make an insulator a metal. A partly filled 4f shell has several states in r²SCAN, and a calculation can end in one that is up to 0.1 eV per atom above the lowest.", "r²SCAN+rVV10 can choose the wrong magnetic order, or give one to a crystal that really has none."], "caution": "Some of these results are doubtful; see the notes after them.", "values": {"band_gap_eV": 0.26, "gap_type": "indirect, but nearly direct", "valence_top_at": "near k = (0.67, 0, −0.33)", "conduction_bottom_at": "zone-boundary point k = (0, 1, 0)", "least_direct_gap_eV": 0.27, "least_direct_gap_at": "zone-boundary point k = (0, 1, 0)"}, "structure": {"cell": {"a": 6.79, "b": 11.581, "c": 7.767, "beta": 107.14}, "sites": [["K", "4g", 0, 0.1703, 0], ["Ce", "4h", 0, 0.3336, 0.5], ["V", "2c", 0, 0, 0.5], ["S", "4i", 0.2413, 0, 0.3059], ["S", "8j", 0.2229, 0.1563, 0.696]], "relaxed_in": "r²SCAN+rVV10", "starting_structure": "a calculated one from the Alexandria database"}, "ground_state": {"method": "r²SCAN+rVV10", "program": "dft", "energy_above_hull_meV_per_atom": 95, "band_gap_eV": 0.34, "magnetic_order": "ferromagnetic", "kind_of_order_is_decided_in_this_method": false}, "notes_on_the_results": {"notes": ["Both edges belong to the majority spin.", "HSE06's state is the lower of two that were found with the d or f orbitals filled differently, by 28 meV per atom.", "The remaining notes are on the crystal's structure and ground state.", "The magnetic order is undecided, since the lowest states are too close to rank with confidence."]}, "run_times": {"this_property": ["HSE06 single point with band energies, 2 runs (11 atoms, 3×3×3 k-mesh, bands at 7 k-points, spin-polarised): 3.8 to 6.7 min each on 16 vCPUs (Intel Xeon).", "PBEsol+U single point, 6 runs (11 atoms, 12 k-points, spin-polarised): 11 s to 3.4 min each on 4 vCPUs, summing to 7.2 min.", "PBEsol+U search for the lowest filling of the orbitals (11 atoms, 12 k-points, spin-polarised, light settings): 4.8 min on 4 vCPUs (Intel Xeon).", "Together these used 3.6 vCPU-hours."]}}